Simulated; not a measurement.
{"formula": "CsO2", "space_group": "I4/mmm", "property": "a structure, formation energy and energy above competing phases from up to four learned potentials", "method": {"name": "a look by learned potentials, starting from the crystal as relaxed in r²SCAN", "program": "UPET 0.3.1; MACE 0.3.16; ASE 3.30", "run_in": "the learned potential PET-OMATPES", "as_run": ["Learned potentials relaxed the crystal again, with its symmetry kept, so the structure and all values here come from their relaxations and not from DFT's. They give no moments and no gap. This is PET-OMATPES's structure."], "in_general": "Up to four learned potentials, and not DFT, relax the crystal, its elements and its likeliest competing phases: PET-MAD 1.6 and PET-OMATPES, which learned r²SCAN, and PET-OMat and MACE-MPA-0, which learned PBE. The first that suits it gives the values. None has dispersion or tells magnetic orders apart. For nine in ten dense, nonmagnetic crystals, volume was within 1% of r²SCAN's, and energy above competing phases within 25 meV per atom. ASE relaxes each structure, and our own scripts compare their energies. A gas is taken as a solid, with a fixed correction to r²SCAN's gas in the potentials that learned that functional.", "caveats": ["The ground state's runs didn't search the filling of the open d or f shell, so a state of lower energy, perhaps with a gap, may have been missed."]}, "notes": ["potential | learned from | space group | volume (Å³ per atom) | formation energy (eV per atom) | height above the lowest mixture (meV per atom) | height above the formula's lowest other listed structure (meV per atom)", "Fixed settings of the potentials' relaxations of a crystal and its competing phases, unless a run says otherwise: BFGS moves the atoms and the cell together, in steps of up to 0.15 Å, until the forces are under 0.003 eV/Å or ten energies in a row lie within 0.04 meV per atom. It stops after 300 steps, or fewer in a cell of over 20 atoms, and has then settled only if its energy moved by under 2 meV per atom in the last fifth of those steps."], "structure": {"cell": {"a": 4.371, "c": 7.263}, "sites": [["Cs", "2a", 0, 0, 0], ["O", "4e", 0, 0, 0.4086]], "relaxed_in": "r²SCAN", "starting_structure": "a calculated one from the Materials Project"}, "values": {"volume_in_a_learned_potential_at_its_own_relaxed_structure_in_Å³_per_atom": 23.23, "formation_energy_in_a_learned_potential_at_its_own_relaxed_structures_in_eV_per_atom": -0.936, "energy_above_competing_phases_in_a_learned_potential_at_its_own_relaxed_structures_in_meV_per_atom": 7}, "notes_on_the_results": {"notes": ["Learned potentials relaxed the crystal again, with its symmetry kept, so the structure and all values here come from their relaxations and not from DFT's. They give no moments and no gap. This is PET-OMATPES's structure.", "Relaxed CsO₂: space group I4/mmm, 3 atoms in the primitive cell, 23.23 Å³ per atom, 3.93 g/cm³", "{\"group\": \"I4/mmm\", \"cell\": {\"a\": 4.372, \"c\": 7.293}, \"sites\": [[\"Cs\", \"2a\", 0, 0, 0], [\"O\", \"4e\", 0, 0, 0.4081]]}", "Neighbours: Cs has 10 O (2 at 2.98 and 8 at 3.16 Å). O has 1 O at 1.34 Å and 5 Cs (1 at 2.98 and 4 at 3.16 Å).", "PET-OMATPES | r²SCAN | I4/mmm | 23.23 | −0.936 | −72 | 7", "PET-OMat | PBE | I4/mmm | 24.76 | −0.873 | −55 | 1", "MACE-MPA-0 | PBE | I4/mmm | 24.40 | −0.807 | −61 | 0", "Each potential's energies are on its own scale. It relaxed the elements too, and the listed phases that were likeliest to compete: 3 compounds of other formulas and 2 other structures of this formula. In PET-OMATPES the energy above these competing phases is 7 meV per atom, which is the height above the lowest other listed structure.", "PET-MAD is left out, since it learned from calculations without spin. Given the above, the following numbers count as no result, and can be far off. PET-MAD gave a volume of 22.76 Å³ per atom, a formation energy of −0.825 eV per atom, a height of 0 meV per atom above the lowest mixture and a height of 12 meV per atom above the formula's lowest other listed structure.", "In PET-OMATPES, the lowest mixture is 56% Cs₄(O₂)₃ (from the Materials Project, space group I-43d) and 44% CsO₃ (from the Materials Project, space group P2_1/c), by atoms. In PET-OMat, it is 77% Cs₄(O₂)₃ (from the Materials Project, space group I-43d) and 23% Cs(O₂)₄ (structure by analogy, space group I4/mmm, relaxed from C2), by atoms. In MACE-MPA-0, it is 77% Cs₄(O₂)₃ (from the Materials Project, space group I-43d) and 23% Cs(O₂)₄ (structure by analogy, space group Immm, relaxed from C2), by atoms. In PET-MAD, it is 83% Cs₄(O₂)₃ (from the Materials Project, space group I-43d) and 17% elemental O (based on a solid in space group C2/m), by atoms. In PET-OMATPES, the formula's lowest other listed structure is CsO₂ (from our own calculations, space group C2/c, relaxed from P-1). In PET-OMat and MACE-MPA-0, it is CsO₂ (from our own calculations, space group I4/mmm, relaxed from P-1). In PET-MAD, it is CsO₂ (from the Materials Project, space group Cmmm).", "Relaxing the crystal took 8 steps in PET-OMATPES (from PET-MAD's result), 12 steps in PET-OMat and 14 steps in MACE-MPA-0."]}, "run_times": {"this_calculation": ["The learned potentials MACE-MPA-0, PET-MAD, PET-OMat and PET-OMATPES, relaxation in each, 11 runs: from 17 s (4 atoms) to 64 s (6 atoms) on 4 vCPUs, summing to 7.0 min."]}}